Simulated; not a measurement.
{"material": "amorphous SiO₂/largely crystalline HfO₂ with an oxide layer of 50% Sc and 50% Ta, at 10.9×10¹⁴ cations/cm²", "family": "thinner and thicker dipole layers between amorphous silica and largely crystalline hafnia", "design": {"dopant": "Ta", "codopant": "Sc", "share": 50, "cations": 12}, "added_cations_1e14_per_cm2": {"Sc": 5.44, "Ta": 5.44}, "method": "Learned potentials made this structure. NEP89 quenched the two films, and PET-MAD relaxed them, and then, with every mass set to 25 u, melted the middle of the stack at 5000 K, held it at 3200 K for 4.5 ps, cooled it to 1400 K in 9 ps and then to 100 K, and relaxed it. r²SCAN at 500 eV (PAW, Γ point, dipole correction) then relaxed it for up to 12 steps, towards 0.12 eV/Å. Atoms tagged 0 stayed where the potentials put them, and those tagged 2 moved as one body. The undoped stacks' and crystalline oxides' values were calculated beforehand in the DFT code, with the same PAW files. A threshold shift is the vacuum step of a blank, which is the same stack with a layer of HfO₂, less this stack's. The blank's layer has as many cations as this one. What HSE06 adds to the blank is taken from a blank with eight. No cell was tested for whether bonds still join the silica to the hafnia.", "check_against_measurements": "At this dose the method failed its check. With La, Al and Y, mean shifts from the blank were 0.37 V off, where predicting no shift gives 0.29, though the three came out in the measured order. From the stack with no layer, which wasn't the check's zero, they were 0.20 V off. The measured values were interpolated or scaled from other doses, and the other elements and quantities are unchecked at this one. Measured with Sc alone, in other stacks: −0.05 V for a whole film of its oxide, with fixed charge taken out (Adachi et al., ECS Transactions 11(4), 157, 2007). Measured with Ta alone, in other stacks: about +0.1 V from a cap of unknown dose (Sato et al., VLSI Symposium 2008).", "limits": "There is no silicon channel, gate metal or fixed charge, and the layer was put at the interface by hand. The potentials have no explicit long-range electrostatics. PET-MAD's energies favour large dipoles more than r²SCAN's do, so it probably exaggerates differences between layers. The slab's free faces can set its gap. The melt's height is fixed by an assumed volume for each oxide, which the added thickness mostly repeats.", "note": "This is one small glass. Its step scatters from glass to glass by 0.6 to 1.2 V, depending on the layer, so only the mean of many is a prediction. A state's shares are as the DFT code divides it among the atoms, and another division would give other shares.", "zero_of_the_shifts": "The blank only adds HfO₂ to HfO₂, which should shift nothing, yet its vacuum step lies 0.41 ± 0.05 V from that of the stack with no layer, for an unknown cause. So the zero of these shifts is unsure by about that much, and those from the blank were mostly more negative than the measured ones. This layer's mean shift is negative from the blank and positive from the stack with no layer, so the calculation doesn't show which way it moves a threshold.", "threshold_shift_of_all_cells_V": {"mean": -0.111, "standard_error": 0.075, "cells": 128, "mean_from_the_stack_with_no_layer": 0.299}, "r2SCAN": {"vacuum_step_hafnia_less_silica_eV": -1.401, "slab_gap_eV": 3.813, "highest_filled_state_shares": {"Si": 0.0, "O": 0.93, "Hf": 0.06, "Sc": 0.01, "Ta": 0.0}, "lowest_empty_state_shares": {"Si": 0.0, "O": 0.34, "Hf": 0.1, "Sc": 0.17, "Ta": 0.38}, "threshold_shift_V": -0.263, "largest_force_left_eV_per_angstrom": 0.586, "dopants": {"Sc": {"effective_coordination_number": 4.61, "oxygen_bond_angstrom": 2.052, "share_of_its_oxygens_on_Si": 0.3, "share_of_its_oxygens_on_Hf": 0.43}, "Ta": {"effective_coordination_number": 5.01, "oxygen_bond_angstrom": 1.92, "share_of_its_oxygens_on_Si": 0.22, "share_of_its_oxygens_on_Hf": 0.41}}, "Si_O_Si_bridges": 42, "oxygens_on_one_Si": 12, "O_O_bonds": 0}, "structure_from_the_learned_potentials": {"cell_angstrom": [10.5, 10.5, 31.0], "elements": "Si O O Si O O O O O O O O O O Si O O O O Si O Si O Si O O O Si O O Si O Si Si O O O O O Si O O Si Si Si Si Si O O O O O O Si Si O O O Si Si Si Si O O O O O O Si Si O O O O O Hf O O Hf Hf O O O Hf Hf O Hf O Hf O O Hf O O O O O O O O O O Hf Hf O Hf O Hf Hf Hf O O Hf O O O O O O O O Hf O O O O O O Hf O O Hf O Hf Hf O Hf O Hf Hf Hf O O O O Sc O Sc O Sc Ta O O O O O Sc O Ta Ta O O O O Sc O O O O O Ta Ta O Ta O O Sc O O O", "tags": "011000001100101101111111010100100110011011101011111001101100001100000110122221121212221222111222221221211121111121112211121121211222111122212122111111111111111111111111111111111111", "positions_angstrom": [[5.218, 5.362, 8.181], [9.991, 6.408, 12.121], [10.206, 1.938, 9.394], [4.324, 3.213, 6.292], [1.137, 1.319, 6.108], [6.629, 0.207, 6.311], [0.399, 10.289, 8.262], [4.559, 6.758, 7.622], [3.56, 2.158, 12.497], [1.332, 0.868, 12.391], [2.836, 3.386, 5.65], [2.194, 7.564, 6.838], [0.624, 8.232, 10.322], [7.838, 1.337, 8.428], [0.916, 3.035, 9.377], [8.72, 6.517, 9.812], [4.456, 1.588, 6.421], [9.119, 9.818, 9.737], [7.774, 8.49, 12.384], [6.985, 4.088, 13.577], [5.447, 5.488, 9.792], [4.196, 10.032, 9.61], [3.148, 0.565, 10.304], [7.73, 2.974, 11.129], [0.028, 6.51, 5.69], [7.679, 0.405, 13.643], [10.154, 7.907, 7.843], [0.712, 7.346, 11.718], [5.563, 3.87, 5.416], [4.366, 4.037, 7.715], [2.519, 1.549, 11.444], [4.326, 9.26, 6.47], [7.028, 4.199, 6.118], [9.347, 5.124, 9.334], [0.792, 8.385, 12.987], [3.38, 8.829, 8.834], [7.637, 2.713, 6.326], [5.071, 9.444, 10.846], [3.371, 0.519, 17.58], [1.472, 2.885, 6.387], [4.077, 4.827, 11.942], [5.588, 9.36, 13.52], [4.606, 8.929, 12.318], [0.607, 7.782, 6.52], [3.404, 6.194, 12.546], [0.201, 0.11, 6.641], [7.226, 9.368, 13.6], [6.112, 3.213, 10.925], [10.139, 3.002, 14.784], [8.187, 1.451, 10.94], [4.542, 7.315, 12.254], [1.792, 2.91, 7.978], [9.182, 0.542, 6.33], [5.501, 4.69, 11.208], [8.915, 0.94, 9.584], [9.522, 5.233, 7.739], [8.374, 4.003, 10.063], [1.899, 2.766, 10.616], [10.381, 8.952, 9.075], [7.81, 1.194, 6.826], [5.103, 0.162, 6.862], [3.623, 8.076, 7.409], [0.339, 4.526, 9.682], [6.635, 5.303, 12.363], [5.194, 0.178, 8.47], [0.514, 9.245, 5.806], [6.644, 5.122, 7.413], [0.252, 3.848, 5.914], [9.777, 5.136, 6.152], [4.262, 2.572, 13.894], [7.087, 6.018, 17.753], [8.309, 4.967, 5.43], [4.899, 8.709, 16.33], [5.48, 8.496, 23.759], [5.482, 5.778, 23.575], [1.984, 7.032, 25.156], [1.983, 5.778, 23.575], [2.706, 6.934, 16.786], [9.205, 6.251, 21.487], [5.478, 1.776, 25.148], [1.562, 1.544, 19.816], [3.728, 0.484, 25.513], [3.656, 10.07, 21.863], [7.229, 9.614, 24.045], [0.231, 4.369, 24.062], [1.978, 3.252, 23.766], [3.911, 8.546, 20.38], [7.227, 2.924, 25.582], [8.977, 1.777, 25.151], [8.98, 3.255, 23.769], [0.504, 9.29, 17.518], [3.935, 3.82, 19.648], [7.273, 9.89, 21.885], [7.229, 8.178, 25.578], [1.974, 0.528, 23.561], [8.984, 5.783, 23.581], [8.977, 0.53, 23.562], [1.982, 8.499, 23.758], [2.038, 4.371, 19.995], [0.228, 2.923, 25.584], [5.478, 0.526, 23.561], [0.41, 6.113, 18.439], [3.73, 4.366, 24.055], [1.67, 0.366, 21.452], [0.246, 4.672, 21.954], [5.626, 6.029, 21.482], [3.732, 8.18, 25.577], [2.074, 5.954, 21.408], [7.476, 3.5, 20.24], [1.542, 0.424, 18.166], [7.376, 7.229, 21.663], [3.892, 4.699, 21.74], [5.481, 7.03, 25.157], [5.484, 9.972, 19.924], [3.816, 7.272, 21.895], [7.367, 9.12, 17.793], [7.227, 0.482, 25.517], [3.734, 5.735, 25.53], [9.176, 2.369, 20.082], [4.203, 4.225, 17.598], [0.297, 1.831, 21.946], [3.731, 9.615, 24.041], [8.916, 4.947, 19.927], [5.753, 4.679, 19.872], [7.231, 5.735, 25.535], [2.803, 6.953, 19.645], [8.981, 8.501, 23.767], [0.04, 9.844, 21.814], [8.963, 0.832, 21.45], [5.481, 3.251, 23.763], [0.238, 5.736, 25.538], [1.977, 1.776, 25.149], [7.226, 4.651, 21.962], [5.484, 0.767, 21.45], [7.235, 8.685, 20.13], [9.17, 4.327, 17.315], [0.232, 9.617, 24.043], [0.226, 0.482, 25.518], [8.983, 7.034, 25.163], [1.583, 7.599, 18.208], [7.23, 4.369, 24.06], [7.132, 1.952, 21.526], [3.728, 2.924, 25.578], [0.235, 8.18, 25.577], [5.243, 5.95, 15.922], [8.162, 6.757, 11.662], [6.952, 2.521, 18.448], [6.23, 4.457, 16.913], [7.628, 8.675, 15.051], [9.093, 1.326, 14.494], [3.409, 5.369, 15.879], [2.482, 9.941, 15.279], [3.166, 9.519, 12.711], [0.678, 2.006, 17.304], [4.448, 1.186, 14.681], [10.343, 10.272, 14.681], [9.293, 9.219, 16.269], [3.6, 3.656, 14.876], [7.38, 0.675, 17.908], [0.142, 3.554, 16.443], [2.103, 6.53, 11.665], [5.716, 3.125, 13.519], [9.197, 7.284, 16.684], [7.302, 4.426, 15.088], [6.535, 7.649, 16.478], [8.673, 0.789, 16.561], [4.398, 2.104, 20.483], [8.146, 3.3, 12.71], [3.081, 6.121, 14.123], [5.885, 0.685, 16.835], [4.255, 10.406, 16.049], [1.526, 9.942, 13.652], [2.157, 9.477, 19.638], [9.014, 6.152, 18.159], [0.461, 7.128, 21.363], [1.582, 4.649, 16.294], [0.401, 3.231, 20.535], [8.256, 0.032, 19.624], [8.813, 7.474, 19.588], [5.572, 7.46, 19.911]]}, "structure_after_r2SCAN": {"cell_angstrom": [10.5, 10.5, 31.0], "elements": "Si O O Si O O O O O O O O O O Si O O O O Si O Si O Si O O O Si O O Si O Si Si O O O O O Si O O Si Si Si Si Si O O O O O O Si Si O O O Si Si Si Si O O O O O O Si Si O O O O O Hf O O Hf Hf O O O Hf Hf O Hf O Hf O O Hf O O O O O O O O O O Hf Hf O Hf O Hf Hf Hf O O Hf O O O O O O O O Hf O O O O O O Hf O O Hf O Hf Hf O Hf O Hf Hf Hf O O O O Sc O Sc O Sc Ta O O O O O Sc O Ta Ta O O O O Sc O O O O O Ta Ta O Ta O O Sc O O O", "tags": "011000001100101101111111010100100110011011101011111001101100001100000110122221121212221222111222221221211121111121112211121121211222111122212122111111111111111111111111111111111111", "positions_angstrom": [[5.218, 5.362, 8.181], [10.133, 6.416, 12.15], [10.205, 1.928, 9.367], [4.324, 3.213, 6.292], [1.137, 1.319, 6.108], [6.629, 0.207, 6.311], [0.399, 10.289, 8.262], [4.559, 6.758, 7.622], [3.748, 2.292, 12.244], [1.533, 0.904, 12.448], [2.836, 3.386, 5.65], [2.194, 7.564, 6.838], [0.636, 8.281, 10.33], [7.838, 1.337, 8.428], [0.91, 3.025, 9.361], [8.791, 6.5, 9.849], [4.456, 1.588, 6.421], [9.106, 9.8, 9.715], [7.925, 8.474, 12.346], [7.077, 4.097, 13.482], [5.534, 5.519, 9.755], [4.219, 10.022, 9.605], [3.144, 0.537, 10.266], [7.765, 2.952, 11.05], [0.028, 6.51, 5.69], [7.796, 0.392, 13.553], [10.154, 7.907, 7.843], [0.814, 7.391, 11.711], [5.563, 3.87, 5.416], [4.366, 4.037, 7.715], [2.604, 1.58, 11.386], [4.326, 9.26, 6.47], [7.028, 4.199, 6.118], [9.38, 5.113, 9.323], [0.942, 8.415, 12.987], [3.38, 8.829, 8.834], [7.637, 2.713, 6.326], [5.151, 9.525, 10.844], [3.559, 1.42, 17.141], [1.472, 2.885, 6.387], [4.14, 4.829, 11.805], [5.742, 9.232, 13.542], [4.755, 8.911, 12.296], [0.607, 7.782, 6.52], [3.522, 6.237, 12.34], [0.201, 0.11, 6.641], [7.39, 9.347, 13.571], [6.156, 3.196, 10.85], [10.226, 3.235, 14.33], [8.223, 1.427, 10.926], [4.705, 7.311, 12.055], [1.792, 2.91, 7.978], [9.182, 0.542, 6.33], [5.581, 4.683, 11.129], [8.927, 0.918, 9.555], [9.522, 5.233, 7.739], [8.4, 3.977, 9.991], [1.876, 2.752, 10.599], [10.381, 8.952, 9.075], [7.81, 1.194, 6.826], [5.103, 0.162, 6.862], [3.623, 8.076, 7.409], [0.365, 4.524, 9.674], [6.695, 5.282, 12.286], [5.194, 0.178, 8.47], [0.514, 9.245, 5.806], [6.644, 5.122, 7.413], [0.252, 3.848, 5.914], [9.777, 5.136, 6.152], [4.371, 2.613, 13.7], [7.548, 6.607, 17.286], [8.309, 4.967, 5.43], [4.76, 9.13, 16.886], [5.945, 9.141, 23.249], [5.947, 6.422, 23.064], [2.449, 7.676, 24.646], [2.448, 6.423, 23.064], [2.811, 7.075, 16.338], [9.646, 6.87, 21.02], [5.943, 2.421, 24.638], [1.88, 2.314, 19.267], [4.194, 1.128, 25.002], [4.186, 10.574, 21.371], [7.694, 10.259, 23.535], [0.696, 5.014, 23.552], [2.443, 3.896, 23.256], [4.312, 9.186, 19.722], [7.692, 3.568, 25.072], [9.442, 2.421, 24.64], [9.445, 3.899, 23.259], [0.643, 9.852, 17.42], [4.279, 4.267, 19.366], [7.724, 10.477, 21.395], [7.694, 8.823, 25.068], [2.439, 1.172, 23.051], [9.449, 6.427, 23.071], [9.442, 1.174, 23.052], [2.447, 9.143, 23.248], [2.501, 5.008, 19.617], [0.693, 3.568, 25.074], [5.944, 1.17, 23.05], [0.804, 6.407, 18.356], [4.195, 5.011, 23.545], [2.219, 1.145, 20.927], [0.66, 5.349, 21.448], [6.032, 6.639, 20.952], [4.197, 8.824, 25.067], [2.462, 6.668, 20.892], [7.848, 4.042, 19.805], [1.763, 0.987, 17.789], [7.777, 7.807, 21.19], [4.361, 5.3, 21.276], [5.946, 7.675, 24.647], [6.007, 10.658, 19.321], [4.251, 7.859, 21.239], [7.723, 9.536, 17.47], [7.692, 1.126, 25.007], [4.199, 6.38, 25.019], [9.55, 2.962, 19.584], [4.45, 4.514, 17.291], [0.738, 2.556, 21.436], [4.196, 10.259, 23.531], [9.266, 5.492, 19.504], [6.127, 5.206, 19.308], [7.696, 6.38, 25.025], [2.979, 7.765, 19.091], [9.446, 9.146, 23.257], [0.581, 10.576, 21.285], [9.466, 1.433, 20.947], [5.946, 3.895, 23.253], [0.703, 6.38, 25.028], [2.442, 2.421, 24.639], [7.605, 5.234, 21.458], [5.935, 1.306, 20.986], [7.698, 9.236, 19.667], [9.377, 4.772, 16.928], [0.697, 10.261, 23.533], [0.691, 1.126, 25.008], [9.448, 7.678, 24.653], [1.666, 7.988, 17.574], [7.695, 5.013, 23.55], [7.534, 2.529, 21.062], [4.193, 3.569, 25.068], [0.7, 8.824, 25.067], [5.4, 6.323, 15.776], [8.29, 6.718, 11.703], [7.157, 2.995, 18.048], [6.508, 4.925, 16.77], [7.8, 8.697, 15.03], [9.267, 1.474, 14.083], [3.594, 5.482, 15.664], [2.549, 10.014, 15.411], [3.321, 9.451, 12.776], [0.588, 2.304, 16.875], [4.39, 1.134, 14.332], [10.473, 10.421, 14.526], [9.48, 9.554, 16.174], [3.786, 3.731, 14.679], [7.587, 1.149, 17.583], [0.21, 3.843, 15.974], [2.213, 6.612, 11.497], [5.903, 3.03, 13.469], [10.254, 7.68, 16.415], [7.406, 4.554, 14.944], [6.423, 8.078, 16.454], [8.776, 1.211, 16.16], [4.542, 2.556, 20.298], [8.232, 3.304, 12.611], [3.241, 6.182, 13.904], [6.111, 0.938, 16.429], [4.37, 10.765, 16.004], [1.702, 9.96, 13.687], [2.651, 10.381, 19.291], [9.467, 6.58, 17.776], [0.853, 7.825, 21.024], [1.759, 4.784, 15.994], [0.749, 3.937, 19.992], [8.701, 0.591, 19.136], [9.257, 8.013, 19.126], [6.015, 8.055, 19.347]]}, "run_times": ["melt and quench of 2 cells with the learned potential PET-MAD, 64 runs (180 atoms): 2,666 to 7,675 s each on 4 vCPUs (AMD EPYC, Intel Xeon).", "r²SCAN relaxation, 128 runs (180 atoms): 144 to 955 s each on 16 vCPUs (AMD EPYC, Intel Xeon).", "HSE06 single point, 4 runs (180 atoms): 532 to 933 s each on 16 vCPUs (AMD EPYC)."]}